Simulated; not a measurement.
{"formula": "CaZn3", "space_group": "Pnma", "property": "plasma frequency and Fermi velocity", "method": {"name": "r²SCAN", "program": "The DFT code and BoltzTraP2 26.3.1", "known_error": "In our tests on 28 metals, its plasma frequencies missed the measured ones by 13% in the median and were mostly too high, most of all in the magnets Fe and FeSn, at 1.7 and 2.6 times the measured."}, "notes": ["BoltzTraP2 interpolated the bands from 2100 irreducible k-points. The sums over the Fermi surface are at 300 K, without spin–orbit coupling. The plasma frequency is Drude's, unscreened. All electrons are taken to have one mean free path λ, which isn't calculated. Correlations that make electrons heavier are left out."], "caution": "The crystal's structure or ground state is in some doubt; see the notes after the results.", "structure": {"cell": {"a": 6.822, "b": 4.409, "c": 9.998}, "sites": [["Ca", "4c", 0.2167, 0.25, 0.1671], ["Zn", "4c", 0.0922, 0.25, 0.857], ["Zn", "4c", 0.2754, 0.25, 0.4597], ["Zn", "4c", 0.4631, 0.25, 0.8998]], "relaxed_in": "r²SCAN", "starting_structure": "a calculated one from the Alexandria database"}, "values": {"plasma_frequency_eV": 4.54, "rms_fermi_velocity_1e5_m_per_s": 6.01, "resistivity_times_mean_free_path_1e-16_ohm_m2": 15.5, "lowest_plasma_frequency_eV": 4.23, "highest_plasma_frequency_eV": 4.74, "resistivity_times_mean_free_path_along_best_axis_1e-16_ohm_m2": 14.3, "resistivity_times_mean_free_path_along_worst_axis_1e-16_ohm_m2": 17.1}, "ground_state": {"method": "r²SCAN", "program": "dft", "energy_above_hull_meV_per_atom": 25, "magnetic_order": "none"}, "notes_on_the_results": {"notes": ["The plasma frequency is 4.74 eV along b, 4.64 along a and 4.23 along c, with a root mean square of 4.54. On their own k-mesh, these sums have 0.41 states per eV and atom at the Fermi level.", "The resistivity times λ is 14.3 × 10⁻¹⁶ Ω m² along b, 15.5 along a and 17.1 along c, with a harmonic mean of 15.5.", "The remaining notes are on the crystal's structure and ground state.", "Learned potentials relaxed some other structures of this formula and put them higher, and DFT didn't calculate them, so one may still be lower."]}, "run_times": {"this_property": ["r²SCAN single point with band energies, 10 runs (16 atoms, 144 k-points): from 13 s (bands at 54 k-points) to 55 s (bands at 1,050 k-points) on 16 vCPUs (AMD EPYC), summing to 5.2 min.", "BoltzTraP2, band interpolation and Boltzmann transport, 5 runs (16 atoms, 10 bands): from 4 s (54 irreducible k-points) to 31 s (2,100 irreducible k-points) on 4 vCPUs (AMD EPYC), summing to 57 s.", "Together these used 88 vCPU-minutes."]}}